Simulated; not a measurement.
{"material": "amorphous C₄₃Si₃₁H₂₆ at 2.373 g/cm³", "nominal_atomic_percent": {"C": 43.0, "H": 26.0, "Si": 31.0}, "how_its_cells_were_made": "Learned potentials (NEPs) cooled 6 melts of about 123 atoms (starting temperature 3500 to 4000 K) at 7.9 to 35 K/ps, at the stated density. Of several coolings of each, the amorphous one of lowest energy was annealed by the learned potential PET-MAD. The amorphous ones were 6 from the NEP fitted to PBEsol. VASP, in r²SCAN+rVV10 without spin, then relaxed each glass's atoms at 0 K. Springs hindered gas molecules from forming while it was hot. The density is an input. So fast a quench leaves far more dangling bonds than a real film has, and the composition may really crystallise or unmix.", "cell": "Number 6 of 6. One cell's values scatter about the glass's.", "atoms_in_the_cell": {"C": 53, "H": 32, "Si": 38}, "structure": {"method": "A learned potential's quench, last relaxed in r²SCAN+rVV10 by our DFT code.", "cubic_cell_side_angstrom": 10.67, "positions_angstrom": {"C": [[8.96, 10.47, 1.47], [1.19, 2.3, 3.54], [5.67, 9.47, 5.11], [3.86, 6.59, 9.28], [1.99, 7.24, 0.74], [8.99, 1.56, 4.99], [3.76, 7.25, 6.33], [10.36, 9.06, 10.28], [4.0, 5.09, 3.97], [8.43, 5.15, 0.45], [2.37, 8.56, 8.79], [5.05, 9.57, 0.99], [3.13, 8.37, 3.6], [6.29, 6.48, 8.12], [7.26, 3.89, 6.07], [3.34, 6.48, 1.07], [9.77, 7.42, 1.76], [10.08, 4.51, 4.58], [5.41, 9.23, 8.51], [9.26, 2.67, 2.26], [10.04, 3.0, 7.26], [4.49, 6.7, 0.07], [2.51, 5.16, 3.61], [1.27, 6.77, 10.07], [1.02, 1.08, 0.75], [7.38, 1.21, 7.26], [8.33, 8.5, 4.09], [2.42, 8.64, 0.66], [2.58, 9.28, 10.05], [1.03, 0.4, 8.32], [0.48, 7.03, 3.92], [5.78, 7.29, 2.63], [0.25, 9.9, 3.18], [0.57, 4.77, 1.54], [4.92, 2.11, 4.67], [3.5, 3.17, 1.77], [7.86, 0.92, 4.08], [4.56, 4.35, 6.96], [10.5, 7.54, 9.77], [0.75, 9.02, 5.97], [9.13, 5.87, 7.36], [2.37, 7.04, 8.96], [0.69, 7.96, 6.91], [1.36, 5.18, 6.47], [6.51, 3.72, 2.99], [6.04, 1.29, 7.01], [6.48, 6.29, 5.18], [3.39, 10.27, 6.36], [4.05, 1.23, 10.05], [8.45, 8.64, 7.77], [8.98, 5.22, 3.68], [7.5, 8.07, 10.57], [3.07, 0.43, 2.38]], "H": [[1.96, 4.28, 6.53], [1.5, 1.38, 8.21], [9.21, 1.86, 10.33], [3.52, 4.03, 7.03], [3.99, 1.67, 5.07], [1.84, 2.2, 4.43], [3.71, 0.76, 3.2], [10.54, 4.44, 9.51], [8.56, 4.47, 10.27], [0.14, 2.33, 6.89], [6.64, 4.29, 2.07], [8.12, 8.63, 6.73], [5.08, 5.78, 0.22], [3.07, 5.42, 1.0], [6.79, 1.48, 1.55], [5.36, 4.17, 9.64], [7.35, 5.2, 0.62], [7.91, 10.66, 9.62], [10.53, 9.66, 5.93], [6.28, 6.31, 2.62], [3.56, 1.63, 9.15], [2.16, 4.09, 9.98], [8.75, 9.66, 8.01], [9.62, 0.77, 5.42], [10.67, 0.5, 7.96], [5.73, 10.32, 1.41], [8.96, 5.33, 8.31], [8.61, 8.72, 5.14], [3.9, 3.87, 1.03], [4.98, 1.8, 10.18], [7.81, 0.24, 7.51], [10.08, 3.01, 8.35]], "Si": [[3.88, 8.88, 5.26], [5.0, 5.19, 8.6], [2.0, 9.78, 7.35], [2.99, 1.59, 0.94], [2.08, 6.72, 7.12], [9.89, 7.49, 7.96], [5.61, 2.99, 6.24], [4.39, 10.05, 9.98], [0.77, 6.57, 2.09], [7.33, 5.74, 6.77], [1.01, 10.41, 10.05], [9.36, 7.07, 3.51], [3.87, 6.67, 2.92], [8.44, 2.52, 6.5], [1.09, 5.48, 4.64], [0.97, 4.91, 10.38], [10.32, 9.15, 1.52], [10.25, 4.67, 6.5], [1.89, 3.82, 2.55], [6.97, 8.09, 8.8], [1.27, 8.64, 4.15], [1.28, 0.68, 2.62], [4.69, 7.58, 7.93], [10.12, 2.72, 3.95], [8.86, 10.14, 3.28], [5.09, 10.28, 6.97], [6.13, 0.56, 4.75], [8.49, 9.67, 10.58], [4.66, 5.75, 5.59], [9.41, 4.48, 1.92], [5.84, 7.92, 0.88], [7.52, 2.17, 2.65], [3.47, 9.38, 2.04], [8.98, 6.93, 0.21], [6.54, 7.96, 4.25], [7.29, 4.77, 4.36], [9.83, 1.46, 0.96], [4.71, 3.44, 3.3]]}}, "density": {"method": "It's an input.", "g_per_cm3": 2.37}, "pressure": {"method": "The static pressure at that density, in r²SCAN+rVV10 by our DFT code.", "known_error": "It was within 1.5 GPa of VASP's in 19 films. It depends on the quench, and isn't a prediction of a deposited film's stress.", "gpa": -0.1}, "thermal_conductivity": {"method": "Calculated by the harmonic theory of Allen and Feldman, in r²SCAN+rVV10 without spin, by our plane-wave PAW DFT code. That relaxed the cell's atoms again at its volume, to 0.003 eV/Å, and found its force constants by perturbation theory, at 500 eV and the k-point (¼, ¼, ¼). They were interpolated to 4×4×4 wavevectors, with the long-ranged forces of the Born charges. A mode's diffusivity sums its couplings to the others by the heat flux, and we gave that sum's delta function a Gaussian's standard deviation of 1.9 meV, which is four spacings of the lower half of the modes. The modes have Bose–Einstein statistics, and the structure is frozen at every temperature. Anharmonicity, the long free paths of sound waves, any electrons' heat and a film's interfaces are left out.", "known_error": "It failed its check, and can read far too low. For 17 films of silicon nitride, silicon and carbon at room temperature, it gave a median 0.7 of the measured value, and 0.4 to 1.0 for eight in ten. It told them apart no better than one constant does. Hydrogenated silicon came out at a third of the measured value, and a bulk diamond-like carbon at under a tenth. Three carbon films read 0.8 to 1.5 at room temperature, and 0.4 to 0.9 at 100 K.", "cautions": ["Some of these results are doubtful; see the notes after them."], "at_300_k_w_per_m_k": 0.954, "along_x_y_and_z_at_300_k_w_per_m_k": [1.0, 1.01, 0.854], "by_temperature_w_per_m_k": {"100 K": 0.375, "150 K": 0.589, "200 K": 0.749, "250 K": 0.867, "300 K": 0.954, "400 K": 1.07, "500 K": 1.14, "600 K": 1.18}, "notes_on_the_results": {"cautions": ["In this cell, halving or doubling the Gaussian changes the value at 100 K by 17%."]}}, "dielectric_response": {"method": "Perturbation theory in r²SCAN+rVV10 by our DFT code, on a shifted 2×2×2 mesh, with the ions' part from the harmonic modes at Γ. One soft mode can dominate that part in a cell.", "known_error": "These weren't checked against measurements, and defect levels in a quenched cell's gap can inflate them. In 16 cells the electronic constant was a median 7% above that of a method in VASP, and the static one 11%.", "electronic_dielectric_constant": 6.07, "static_dielectric_constant": 9.33, "mean_born_charges_e": {"C": -1.76, "H": -0.07, "Si": 2.51}}, "run_times": ["r²SCAN+rVV10 relaxation, perturbation theory with a field and Allen–Feldman sums in our DFT code (123 atoms): 881 s on 16 vCPUs (AMD EPYC)."]}